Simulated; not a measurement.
{"subject": "Diffusion of Na along the Σ5 (210)[001] symmetric tilt boundary of Mo (bcc)", "series": ["Solutes and the host's own atoms diffusing along the Σ5 (210)[001] symmetric tilt boundary of Mo (bcc), in which the moving element changes", "Diffusion of Na along grain boundaries of Mo (bcc), in which the boundary changes", "Diffusion of Na along the Σ5 (210)[001] symmetric tilt boundary of metals, in which the host changes"], "method": "Plane-wave PAW r²SCAN, at a cutoff of 450 eV, with no spin–orbit coupling, zero-point energy, tunnelling or entropy. The periodic cell has 146 sites and one defect, 7.0 Å from its images. Its size is fixed, as are the atoms at its second boundary, 13.1 Å away. The perfect crystal's cell has 128 sites, and meshes that are about as dense. A learned potential proposed the defect's forms and the hops between them, some of several atoms at once, within about 4.5 Å of the boundary. An optimiser of ours then relaxed on r²SCAN's forces the forms that might be lowest, and the forms and saddles of the lowest routes, aiming at 0.03 eV/Å, on 4 k-points and with a Gaussian smearing of 0.25 eV. Those runs had no spin. It passed by those of the host's hops that the potential, corrected by the case's DFT results, put about 0.3 eV or more under their route's top. Hops in which atoms pass from site to site in a ring round the cell were left out. Each relaxed hop was traced from end to end, in steps that move no atom by more than about 1 Å, so a short one may have no points but its ends and its top. No frequencies were calculated. Each energy is a single point on 24 k-points, with a search for lower electronic states, extrapolated from a smearing of 0.15 eV. There the program solves a few k-points and interpolates to the rest, and the search's trials take a coarser mesh. The other methods are such single points on r²SCAN's deciding structures, on 24 k-points, scaled to their own volume of Mo: PBEsol (300 eV, lengths × 0.9932) and RPBE (300 eV, lengths × 1.008). Lengths, charges and moments are r²SCAN's. A route is a chain of hops that carries Na on without end, at least partly along the named direction, and its migration barrier is its highest point over that defect's lowest form. A guest and its vacancy or extra atom travel together, within about half the cell's width, so routes on which they part are left out. Each activation energy counts from the lowest state in its own cell, so where the boundary binds the mover it can have a higher one than the crystal and still carry more. An activation energy adds the cost of forming that defect from the lowest state of Na in the same cell, with the host's atoms taken from or given to the perfect crystal.", "known_errors": "In random cases without a gap, a second search, twice as hard and on another potential, changed the easiest direction's value by 0.03 eV on average (2% of the mean value), and by over 0.1 eV in 4 of 32, and the other direction's by 0.02 eV on average (1% of the mean value), and by over 0.1 eV in 3 of 32. In tests, mostly of metals' grain boundaries, a new search in a cell of about twice the area changed the easiest direction's value by 0.15 eV on average (8% of the mean value), and by over 0.1 eV in 7 of 12, and the other direction's by 0.13 eV on average (6% of the mean value), and by over 0.1 eV in 3 of 11. One ordered boundary or interface at 0 K isn't a real one, which is more disordered and has many routes.", "lab_check": "This sort missed its lab check, of activation energies in metals. Differences between guests in one metal were off by 0.41 eV, or 148% of their measured size. Differences between metals' self-diffusion were off by 0.50 eV, or 54% of their measured size. Most guests' measurements are of the triple product, which includes segregation, and were compared with the route's top over the guest in the perfect crystal. The median of three of our higher-energy boundaries stood for a polycrystal. Each was taken in its easiest direction, though a real polycrystal needs the harder ones too.", "clean_boundary": {"method": "r²SCAN", "crystal": "bcc", "sigma": 5, "disorientation_deg": 36.87, "energy_J_m2": 2.16, "excess_volume_A": 0.24, "work_of_separation_J_m2": 4.6, "roomiest_hole_radius_A": 2.07, "roomiest_hole_radius_in_the_bulk_A": 1.76, "repeat_in_coincidence_cells": 4, "found_by": "A search of 8,089 trials on interatomic potentials, ranked by the learned PET-MAD, varied the grains' slide, the boundary's number of atoms and its repeat, at the crystal's composition. r²SCAN relaxed the lowest candidates, and this is the lowest of those that ended soundly, or the simplest that ties with it. Another form lies within 3% of its energy."}, "doubts": ["Some of these results are doubtful; see the notes after them."], "in_the_perfect_crystal": [{"defect": "Na on a site", "searched": {"PET-MAD": {"starts": 5, "forms": 1}, "r²SCAN": {"forms": 1}}, "forms": [{"form": "A", "Na": {"neighbours_A": {"Mo": [2.78, 2.78, 2.78, 2.78, 2.78, 2.78, 2.78, 2.78, 3.14, 3.14, 3.14, 3.14, 3.14, 3.14]}, "next_atom_beyond_those_A": 4.46, "Voronoi_volume_A3": 16.3, "from_the_nearest_Mo_site_A": 0.0, "Bader_charge_e": 0.71}, "over_the_lowest_form_eV": {"r²SCAN": 0.0}}], "lowest_form_over_the_lowest_state_of_Na_here_eV": {"r²SCAN": 0.0, "PBEsol": 0.0, "RPBE": 0.0}}, {"defect": "Na in place of Mo, with one Mo vacancy", "searched": {"PET-MAD": {"starts": 25, "forms": 6, "paths": 14}, "r²SCAN": {"forms": 4, "paths": 2}}, "forms": [{"form": "A", "Na": {"neighbours_A": {"Mo": [2.74, 2.74, 2.74, 2.87, 2.88, 2.88, 3.0, 3.0, 3.0, 3.05, 3.32, 3.32, 3.32]}, "next_atom_beyond_those_A": 4.15, "Voronoi_volume_A3": 18.8, "from_the_nearest_Mo_site_A": 0.33, "Bader_charge_e": 0.71}, "emptiest_Mo_site_before_it_was_emptied": {"neighbours_A": {"Mo": [2.73, 2.73, 2.73, 2.73, 2.73, 2.73, 2.73, 2.73, 3.15, 3.15, 3.15, 3.15, 3.15, 3.15]}, "next_atom_beyond_those_A": 4.46, "Voronoi_volume_A3": 15.6}, "nearest_atom_to_that_site_now_A": 2.4, "Na_to_that_A": 2.4, "over_the_lowest_form_eV": {"r²SCAN": 0.0}}, {"form": "B", "Na": {"neighbours_A": {"Mo": [2.78, 2.78, 2.78, 2.78, 2.78, 2.79, 2.79, 2.79, 3.13, 3.13, 3.13, 3.13, 3.14, 3.14]}, "next_atom_beyond_those_A": 4.45, "Voronoi_volume_A3": 16.3, "from_the_nearest_Mo_site_A": 0.01, "Bader_charge_e": 0.71}, "emptiest_Mo_site_before_it_was_emptied": {"neighbours_A": {"Mo": [2.73, 2.73, 2.73, 2.73, 2.73, 2.73, 2.73, 2.73, 3.15, 3.15, 3.15, 3.15, 3.15, 3.15]}, "next_atom_beyond_those_A": 4.46, "Voronoi_volume_A3": 15.6}, "nearest_atom_to_that_site_now_A": 2.67, "Na_to_that_A": 4.44, "over_the_lowest_form_eV": {"r²SCAN": 0.38}}], "lowest_form_over_the_lowest_state_of_Na_here_eV": {"r²SCAN": 2.74, "PBEsol": 2.69, "RPBE": 2.45}, "main_hops": [{"hop": 1, "between_forms": ["A", "A"], "atoms_that_move_A": [["Na", 2.07]], "Na_at_the_top": {"neighbours_A": {"Mo": [2.73, 2.73, 2.73, 2.73, 2.73, 2.73]}, "next_atom_beyond_those_A": 3.39, "Voronoi_volume_A3": 20.2, "Bader_charge_e": 0.72}, "top_over_its_two_ends_eV": {"r²SCAN": [0.3, 0.3]}, "top_over_the_lowest_form_eV": {"r²SCAN": 0.3}}, {"hop": 2, "between_forms": ["A", "B"], "atoms_that_move_A": [["Mo", 2.65]], "Mo_at_the_top": {"neighbours_A": {"Mo": [2.65, 2.66, 2.66, 2.71, 2.71, 2.73]}, "next_atom_beyond_those_A": 3.08, "Voronoi_volume_A3": 19.2, "Bader_charge_e": 0.05}, "top_over_its_two_ends_eV": {"r²SCAN": [1.41, 1.02]}, "top_over_the_lowest_form_eV": {"r²SCAN": 1.41}}], "lowest_route_in_any_direction": {"hops_in_a_repeat": 7, "repeat_A": 2.74, "highest_hop": 2, "migration_barrier_eV": {"r²SCAN": 1.41, "PBEsol": 1.32, "RPBE": 1.27}}}, {"defect": "Na as an interstitial, or on a site beside an interstitial Mo atom", "not_calculated": "The learned potential put this defect's forms, and any routes that it found, over 1 eV above another's."}], "at_the_boundary": [{"defect": "Na on a site", "searched": {"PET-MAD": {"starts": 43, "forms": 27}, "r²SCAN": {"forms": 3}}, "forms": [{"form": "A", "Na": {"height_A": 1.13, "neighbours_A": {"Mo": [2.88, 2.89, 2.9, 2.92, 3.03, 3.09, 3.12, 3.14, 3.15, 3.15, 3.17, 3.17, 3.19, 3.49, 3.52]}, "next_atom_beyond_those_A": 4.07, "Voronoi_volume_A3": 19.5, "from_the_nearest_Mo_site_A": 0.28, "Bader_charge_e": 0.73}, "over_the_lowest_form_eV": {"r²SCAN": 0.0}}, {"form": "B", "Na": {"height_A": 1.13, "neighbours_A": {"Mo": [2.88, 2.89, 2.9, 2.92, 3.02, 3.1, 3.12, 3.14, 3.14, 3.15, 3.17, 3.18, 3.18, 3.49, 3.52]}, "next_atom_beyond_those_A": 4.07, "Voronoi_volume_A3": 19.5, "from_the_nearest_Mo_site_A": 0.32, "Bader_charge_e": 0.73}, "over_the_lowest_form_eV": {"r²SCAN": 0.04}}, {"form": "C", "Na": {"height_A": 1.12, "neighbours_A": {"Mo": [2.84, 2.86, 2.87, 2.89, 2.92, 3.11, 3.13, 3.14, 3.14, 3.18, 3.19, 3.23, 3.24, 3.52, 3.53]}, "next_atom_beyond_those_A": 4.03, "Voronoi_volume_A3": 19.3, "from_the_nearest_Mo_site_A": 0.37, "Bader_charge_e": 0.73}, "over_the_lowest_form_eV": {"r²SCAN": 0.09}}], "lowest_form_over_the_lowest_state_of_Na_here_eV": {"r²SCAN": 0.0, "PBEsol": 0.0, "RPBE": 0.0}}, {"defect": "Na in place of Mo, with one Mo vacancy", "searched": {"PET-MAD": {"starts": 329, "forms": 325, "paths": 473}, "r²SCAN": {"forms": 49, "paths": 23, "further_tops_looked_at": 11}}, "forms": [{"form": "A", "Na": {"height_A": 0.03, "neighbours_A": {"Mo": [2.6, 2.82, 2.86, 2.93, 2.97, 3.0, 3.02, 3.18, 3.25, 3.33, 3.34, 3.4]}, "next_atom_beyond_those_A": 3.83, "Voronoi_volume_A3": 20.1, "from_the_nearest_Mo_site_A": 1.06, "Bader_charge_e": 0.73}, "emptiest_Mo_site_before_it_was_emptied": {"height_A": 0.29, "neighbours_A": {"Mo": [2.51, 2.57, 2.59, 2.64, 2.72, 2.76, 2.78, 2.94, 3.03]}, "next_atom_beyond_those_A": 3.26, "Voronoi_volume_A3": 15.8}, "nearest_atom_to_that_site_now_A": 1.55, "Na_to_that_A": 1.55, "over_the_lowest_form_eV": {"r²SCAN": 0.0}}, {"form": "B", "Na": {"height_A": 0.03, "neighbours_A": {"Mo": [2.6, 2.81, 2.87, 2.93, 2.97, 3.0, 3.02, 3.17, 3.26, 3.31, 3.35, 3.4]}, "next_atom_beyond_those_A": 3.82, "Voronoi_volume_A3": 20.1, "from_the_nearest_Mo_site_A": 0.87, "Bader_charge_e": 0.73}, "emptiest_Mo_site_before_it_was_emptied": {"height_A": 0.29, "neighbours_A": {"Mo": [2.51, 2.57, 2.59, 2.64, 2.72, 2.76, 2.78, 2.94, 3.03]}, "next_atom_beyond_those_A": 3.26, "Voronoi_volume_A3": 15.8}, "nearest_atom_to_that_site_now_A": 1.65, "Na_to_that_A": 1.65, "host_atoms_well_off_their_sites": 1, "over_the_lowest_form_eV": {"r²SCAN": 0.0}}, {"form": "C", "Na": {"height_A": 0.04, "neighbours_A": {"Mo": [2.6, 2.81, 2.86, 2.93, 2.97, 3.0, 3.02, 3.18, 3.26, 3.31, 3.33, 3.4]}, "next_atom_beyond_those_A": 3.83, "Voronoi_volume_A3": 20.1, "from_the_nearest_Mo_site_A": 0.32, "Bader_charge_e": 0.73}, "emptiest_Mo_site_before_it_was_emptied": {"height_A": 0.29, "neighbours_A": {"Mo": [2.51, 2.57, 2.59, 2.64, 2.72, 2.76, 2.78, 2.94, 3.03]}, "next_atom_beyond_those_A": 3.26, "Voronoi_volume_A3": 15.8}, "nearest_atom_to_that_site_now_A": 1.52, "Na_to_that_A": 4.78, "host_atoms_well_off_their_sites": 2, "over_the_lowest_form_eV": {"r²SCAN": 0.04}}, {"form": "D", "Na": {"height_A": 0.75, "neighbours_A": {"Mo": [2.56, 2.67, 2.78, 2.79, 2.83, 2.99, 3.13, 3.17, 3.23, 3.26, 3.26]}, "next_atom_beyond_those_A": 3.4, "Voronoi_volume_A3": 18.9, "from_the_nearest_Mo_site_A": 0.57, "Bader_charge_e": 0.71}, "emptiest_Mo_site_before_it_was_emptied": {"height_A": 0.29, "neighbours_A": {"Mo": [2.51, 2.57, 2.59, 2.64, 2.72, 2.76, 2.78, 2.94, 3.03]}, "next_atom_beyond_those_A": 3.26, "Voronoi_volume_A3": 15.8}, "nearest_atom_to_that_site_now_A": 2.15, "Na_to_that_A": 2.15, "over_the_lowest_form_eV": {"r²SCAN": 1.1}}, {"form": "E", "Na": {"height_A": 0.75, "neighbours_A": {"Mo": [2.6, 2.63, 2.78, 2.79, 2.84, 3.06, 3.1, 3.11, 3.11, 3.24, 3.24]}, "next_atom_beyond_those_A": 3.37, "Voronoi_volume_A3": 18.5, "from_the_nearest_Mo_site_A": 0.57, "Bader_charge_e": 0.71}, "emptiest_Mo_site_before_it_was_emptied": {"height_A": 0.13, "neighbours_A": {"Mo": [2.51, 2.57, 2.58, 2.64, 2.73, 2.82, 2.86, 3.0, 3.04]}, "next_atom_beyond_those_A": 3.26, "Voronoi_volume_A3": 16.4}, "nearest_atom_to_that_site_now_A": 1.75, "Na_to_that_A": 2.17, "host_atoms_well_off_their_sites": 1, "over_the_lowest_form_eV": {"r²SCAN": 1.13}}, {"form": "F", "Na": {"height_A": 0.09, "neighbours_A": {"Mo": [2.58, 2.68, 2.68, 2.69, 2.91, 2.93, 2.97, 3.03, 3.06]}, "next_atom_beyond_those_A": 3.35, "Voronoi_volume_A3": 18.0, "from_the_nearest_Mo_site_A": 0.09, "Bader_charge_e": 0.7}, "emptiest_Mo_site_before_it_was_emptied": {"height_A": 1.03, "neighbours_A": {"Mo": [2.55, 2.63, 2.65, 2.65, 2.7, 2.73, 2.8, 3.05, 3.08, 3.13, 3.19, 3.26, 3.33]}, "next_atom_beyond_those_A": 4.12, "Voronoi_volume_A3": 15.8}, "nearest_atom_to_that_site_now_A": 2.09, "Na_to_that_A": 3.28, "over_the_lowest_form_eV": {"r²SCAN": 1.91}}, {"form": "G", "Na": {"height_A": 0.1, "neighbours_A": {"Mo": [2.58, 2.68, 2.68, 2.7, 2.91, 2.94, 2.98, 3.02, 3.08]}, "next_atom_beyond_those_A": 3.32, "Voronoi_volume_A3": 18.0, "from_the_nearest_Mo_site_A": 0.31, "Bader_charge_e": 0.7}, "emptiest_Mo_site_before_it_was_emptied": {"height_A": 1.04, "neighbours_A": {"Mo": [2.57, 2.63, 2.65, 2.65, 2.69, 2.79, 2.83, 3.03, 3.06, 3.11, 3.13, 3.17, 3.32]}, "next_atom_beyond_those_A": 4.13, "Voronoi_volume_A3": 15.8}, "nearest_atom_to_that_site_now_A": 2.04, "Na_to_that_A": 3.26, "over_the_lowest_form_eV": {"r²SCAN": 1.93}}], "lowest_form_over_the_lowest_state_of_Na_here_eV": {"r²SCAN": 0.47, "PBEsol": 0.44, "RPBE": 0.38}, "main_hops": [{"hop": 1, "between_forms": ["E", "F"], "atoms_that_move_A": [["Na", 2.86], ["Mo", 2.39], ["Mo", 2.15], ["Mo", 1.91], ["Mo", 1.76]], "Na_at_the_top": {"height_A": 0.16, "neighbours_A": {"Mo": [2.64, 2.65, 2.69, 2.74, 2.81, 2.85, 2.98, 3.0, 3.26]}, "next_atom_beyond_those_A": 3.41, "Voronoi_volume_A3": 18.5, "Bader_charge_e": 0.7}, "top_over_its_two_ends_eV": {"r²SCAN": [1.0, 0.22]}, "top_over_the_lowest_form_eV": {"r²SCAN": 2.13}}, {"hop": 2, "between_forms": ["D", "G"], "atoms_that_move_A": [["Mo", 2.46], ["Na", 2.14], ["Mo", 0.87]], "Na_at_the_top": {"height_A": 0.04, "neighbours_A": {"Mo": [2.57, 2.64, 2.68, 2.79, 2.8, 2.85, 2.95, 3.02]}, "next_atom_beyond_those_A": 3.31, "Voronoi_volume_A3": 18.1, "Bader_charge_e": 0.7}, "top_over_its_two_ends_eV": {"r²SCAN": [1.56, 0.73]}, "top_over_the_lowest_form_eV": {"r²SCAN": 2.66}}], "lowest_route_along_[001]": {"hops_in_a_repeat": 43, "repeat_A": {"[001]": 12.6, "[1-20]": 0.0}, "highest_hop": 1, "migration_barrier_eV": {"r²SCAN": 2.13, "PBEsol": 2.19, "RPBE": 2.08}}, "lowest_route_along_[1-20]": {"hops_in_a_repeat": 23, "repeat_A": {"[001]": 0.0, "[1-20]": 7.05}, "highest_hop": 2}}, {"defect": "Na as an interstitial, or on a site beside an interstitial Mo atom", "searched": {"PET-MAD": {"starts": 344, "forms": 147, "paths": 1289}, "r²SCAN": {"forms": 28, "paths": 11, "further_tops_looked_at": 47}}, "forms": [{"form": "A", "Na": {"height_A": 1.08, "neighbours_A": {"Mo": [2.81, 2.82, 2.87, 2.89, 2.93, 3.12, 3.14, 3.21, 3.24, 3.27, 3.29, 3.3, 3.42, 3.45, 3.6, 3.61]}, "next_atom_beyond_those_A": 4.02, "Voronoi_volume_A3": 19.9, "from_the_nearest_Mo_site_A": 0.41, "Bader_charge_e": 0.74}, "Mo_atom_farthest_off_a_site": {"height_A": 0.11, "neighbours_A": {"Mo": [2.27, 2.52, 2.53, 2.65, 2.66]}, "next_atom_beyond_those_A": 2.96, "Voronoi_volume_A3": 15.9, "from_the_nearest_Mo_site_A": 1.45}, "Na_to_that_A": 3.45, "host_atoms_well_off_their_sites": 2, "over_the_lowest_form_eV": {"r²SCAN": 0.0}}, {"form": "B", "Na": {"height_A": 1.11, "neighbours_A": {"Mo": [2.76, 2.88, 2.91, 2.91, 2.93, 3.14, 3.16, 3.17, 3.2, 3.2, 3.27, 3.3, 3.31, 3.5, 3.55, 3.56]}, "next_atom_beyond_those_A": 4.06, "Voronoi_volume_A3": 19.7, "from_the_nearest_Mo_site_A": 0.35, "Bader_charge_e": 0.74}, "Mo_atom_farthest_off_a_site": {"height_A": 0.04, "neighbours_A": {"Mo": [2.3, 2.46, 2.57, 2.57, 2.78, 2.81]}, "next_atom_beyond_those_A": 3.09, "Voronoi_volume_A3": 15.9, "from_the_nearest_Mo_site_A": 1.64}, "Na_to_that_A": 3.5, "host_atoms_well_off_their_sites": 1, "over_the_lowest_form_eV": {"r²SCAN": 0.02}}, {"form": "C", "Na": {"height_A": 1.09, "neighbours_A": {"Mo": [2.81, 2.81, 2.87, 2.88, 2.92, 3.13, 3.15, 3.22, 3.24, 3.28, 3.28, 3.3, 3.42, 3.44, 3.61, 3.61]}, "next_atom_beyond_those_A": 4.01, "Voronoi_volume_A3": 19.8, "from_the_nearest_Mo_site_A": 0.45, "Bader_charge_e": 0.74}, "Mo_atom_farthest_off_a_site": {"height_A": 0.11, "neighbours_A": {"Mo": [2.27, 2.52, 2.54, 2.64, 2.65]}, "next_atom_beyond_those_A": 2.98, "Voronoi_volume_A3": 15.9, "from_the_nearest_Mo_site_A": 1.53}, "Na_to_that_A": 3.44, "host_atoms_well_off_their_sites": 5, "over_the_lowest_form_eV": {"r²SCAN": 0.02}}, {"form": "D", "Na": {"height_A": 0.09, "neighbours_A": {"Mo": [2.29, 2.48, 2.56, 2.57, 2.8, 2.88]}, "next_atom_beyond_those_A": 3.1, "Voronoi_volume_A3": 16.1, "from_the_nearest_Mo_site_A": 1.69, "Bader_charge_e": 0.68}, "over_the_lowest_form_eV": {"r²SCAN": 0.2}}, {"form": "E", "Na": {"height_A": 0.09, "neighbours_A": {"Mo": [2.29, 2.47, 2.55, 2.57, 2.8, 2.88]}, "next_atom_beyond_those_A": 3.08, "Voronoi_volume_A3": 16.1, "from_the_nearest_Mo_site_A": 1.61, "Bader_charge_e": 0.68}, "host_atoms_well_off_their_sites": 1, "over_the_lowest_form_eV": {"r²SCAN": 0.26}}, {"form": "F", "Na": {"height_A": 0.99, "neighbours_A": {"Mo": [2.65, 2.72, 2.75, 2.76, 2.82, 2.85, 2.88, 3.15, 3.17, 3.19, 3.22, 3.25, 3.31, 3.34]}, "next_atom_beyond_those_A": 4.2, "Voronoi_volume_A3": 17.5, "from_the_nearest_Mo_site_A": 0.3, "Bader_charge_e": 0.71}, "Mo_atom_farthest_off_a_site": {"height_A": 0.05, "neighbours_A": {"Mo": [2.3, 2.37, 2.57, 2.66, 2.79]}, "next_atom_beyond_those_A": 2.93, "Voronoi_volume_A3": 15.4, "from_the_nearest_Mo_site_A": 1.69}, "Na_to_that_A": 3.31, "host_atoms_well_off_their_sites": 1, "over_the_lowest_form_eV": {"r²SCAN": 0.68}}, {"form": "G", "Na": {"height_A": 1.27, "neighbours_A": {"Mo": [2.39, 2.55, 2.59, 2.71, 2.72, 2.73, 2.77, 2.81, 2.89]}, "next_atom_beyond_those_A": 3.22, "Voronoi_volume_A3": 15.3, "from_the_nearest_Mo_site_A": 1.7, "Bader_charge_e": 0.67}, "host_atoms_well_off_their_sites": 3, "over_the_lowest_form_eV": {"r²SCAN": 1.24}}], "lowest_form_over_the_lowest_state_of_Na_here_eV": {"r²SCAN": 2.07, "PBEsol": 2.11, "RPBE": 1.95}, "main_hops": [{"hop": 1, "between_forms": ["E", "D"], "atoms_that_move_A": [["Na", 1.84], ["Mo", 0.92], ["Mo", 0.91]], "Na_at_the_top": {"height_A": 0.01, "neighbours_A": {"Mo": [2.32, 2.33, 2.66, 2.66, 2.83, 2.87, 2.88, 2.9, 2.97, 2.98]}, "next_atom_beyond_those_A": 3.67, "Voronoi_volume_A3": 15.1, "Bader_charge_e": 0.67}, "top_over_its_two_ends_eV": {"r²SCAN": [0.11, 0.17]}, "top_over_the_lowest_form_eV": {"r²SCAN": 0.37}}, {"hop": 2, "between_forms": ["D", "one that isn't listed"], "atoms_that_move_A": [["Na", 2.98]], "Na_at_the_top": {"height_A": 0.04, "neighbours_A": {"Mo": [2.26, 2.46, 2.61, 2.67, 2.7, 2.85, 2.94]}, "next_atom_beyond_those_A": 3.14, "Voronoi_volume_A3": 16.1, "Bader_charge_e": 0.68}, "top_over_the_lowest_form_eV": {"r²SCAN": 0.43}}, {"hop": 3, "between_forms": ["E", "D"], "atoms_that_move_A": [["Na", 3.14], ["Mo", 1.02], ["Mo", 0.9]], "Na_at_the_top": {"height_A": 0.03, "neighbours_A": {"Mo": [2.26, 2.47, 2.59, 2.66, 2.72, 2.85, 2.94]}, "next_atom_beyond_those_A": 3.17, "Voronoi_volume_A3": 16.1, "Bader_charge_e": 0.68}, "top_over_its_two_ends_eV": {"r²SCAN": [0.18, 0.24]}, "top_over_the_lowest_form_eV": {"r²SCAN": 0.44}}, {"hop": 4, "between_forms": ["G", "F"], "atoms_that_move_A": [["Na", 2.0], ["Mo", 1.96], ["Mo", 0.94], ["Mo", 0.86]], "Na_at_the_top": {"height_A": 1.03, "neighbours_A": {"Mo": [2.5, 2.53, 2.56, 2.61, 2.75, 2.84, 2.86, 2.95, 3.03]}, "next_atom_beyond_those_A": 3.15, "Voronoi_volume_A3": 15.9, "Bader_charge_e": 0.68}, "top_over_its_two_ends_eV": {"r²SCAN": [0.56, 1.12]}, "top_over_the_lowest_form_eV": {"r²SCAN": 1.8}}], "lowest_route_along_[001]": {"hops_in_a_repeat": 5, "repeat_A": {"[001]": 12.6, "[1-20]": 0.0}, "highest_hop": 3, "migration_barrier_eV": {"r²SCAN": 0.44, "PBEsol": 0.41, "RPBE": 0.58}}, "lowest_route_along_[1-20]": {"hops_in_a_repeat": 9, "repeat_A": {"[001]": 0.0, "[1-20]": 7.04}, "highest_hop": 4, "migration_barrier_eV": {"r²SCAN": 1.8, "PBEsol": 1.67, "RPBE": 1.75}}}], "result": {"in the perfect crystal": {"carried_in_r²SCAN_by": "Na in place of Mo, with one Mo vacancy", "activation_energy_eV": {"r²SCAN": 4.15, "PBEsol": 4.02, "RPBE": 3.72}}, "along [001]": {"carried_in_r²SCAN_by": "Na as an interstitial, or on a site beside an interstitial Mo atom", "activation_energy_eV": {"r²SCAN": 2.51, "PBEsol": 2.52, "RPBE": 2.46}}, "along [1-20]": {"carried_in_r²SCAN_by": "Na in place of Mo, with one Mo vacancy"}, "segregation_energy_eV_negative_if_bound": {"r²SCAN": -1.09, "PBEsol": -0.89, "RPBE": -1.01}, "easiest_top_over_the_lowest_state_in_the_perfect_crystal_eV": {"r²SCAN": 1.42, "PBEsol": 1.62, "RPBE": 1.45}, "easiest_direction_less_the_perfect_crystal_eV": {"r²SCAN": -1.64, "PBEsol": -1.5, "RPBE": -1.26}, "with_the_segregation_energy_counted": {"about": "That difference plus the segregation energy is the change in the activation energy of the flux of Na, while it's dilute and in equilibrium with the perfect crystal. A strongly bound one soon fills its sites, and then gains less.", "easiest_direction_less_the_perfect_crystal_eV": {"r²SCAN": -2.73, "PBEsol": -2.39, "RPBE": -2.27}, "agreement": "The methods agree on the sign. In r²SCAN, PBEsol and RPBE that flux has a lower activation energy along the boundary. They span 0.46 eV, or 17% of the largest."}, "log10_rates": {"about": "The common logarithm of (kT/h) exp(−E/kT), per second, with that activation energy as E. The prefactor is assumed, and entropies and correlation are left out, so it may be off by a few powers of ten.", "at_100_C": {"easiest direction": {"r²SCAN": -21.0, "PBEsol": -21.1, "RPBE": -20.3, "spread": 0.8}, "perfect crystal": {"r²SCAN": -43.2, "PBEsol": -41.4, "RPBE": -37.4, "spread": 5.8}}, "at_400_C": {"easiest direction": {"r²SCAN": -5.6, "PBEsol": -5.7, "RPBE": -5.3, "spread": 0.4}, "perfect crystal": {"r²SCAN": -17.9, "PBEsol": -17.0, "RPBE": -14.7, "spread": 3.2}}}}, "structures": {"of": "Na as an interstitial, or on a site beside an interstitial Mo atom, at the boundary, relaxed in r²SCAN", "cell_A": [[12.6031, 0.0, 0.0], [0.0, 7.0453, 0.0], [0.0, 0.0, 26.1918]], "boundary_at_z_A": 13.1, "symbols": "Mo Mo Mo Mo Mo Mo Mo Mo Mo Mo Mo Mo Mo Mo Mo Mo Mo Mo Mo Mo Mo Mo Mo Mo Mo Mo Mo Mo Mo Mo Mo Mo Mo Mo Mo Mo Mo Mo Mo Mo Mo Mo Mo Mo Mo Mo Mo Mo Mo Mo Mo Mo Mo Mo Mo Mo Mo Mo Mo Mo Mo Mo Mo Mo Mo Mo Mo Mo Mo Mo Mo Mo Mo Mo Mo Mo Mo Mo Mo Mo Mo Mo Mo Mo Mo Mo Mo Mo Mo Mo Mo Mo Mo Mo Mo Mo Mo Mo Mo Mo Mo Mo Mo Mo Mo Mo Mo Mo Mo Mo Mo Mo Mo Mo Mo Mo Mo Mo Mo Mo Mo Mo Mo Mo Mo Mo Mo Mo Mo Mo Mo Mo Mo Mo Mo Mo Mo Mo Mo Mo Mo Mo Mo Mo Mo Mo Na", "lowest_form_A": [[9.45, 1.68, 0.0], [4.4, 1.76, 0.13], [6.96, 1.77, 0.29], [11.81, 4.15, 1.01], [2.4, 4.18, 1.03], [8.64, 4.18, 1.04], [5.54, 4.22, 1.05], [0.78, 6.44, 1.41], [10.29, 6.4, 1.43], [3.93, 6.38, 1.48], [7.13, 6.35, 1.51], [11.78, 6.35, 24.68], [2.38, 6.38, 24.72], [8.61, 6.4, 24.76], [5.52, 6.44, 24.79], [0.76, 4.22, 25.15], [10.26, 4.18, 25.15], [3.9, 4.18, 25.16], [7.09, 4.15, 25.18], [11.94, 1.77, 25.9], [1.9, 1.76, 26.06], [11.82, 1.43, 2.27], [2.43, 1.41, 2.36], [8.67, 1.4, 2.43], [5.53, 1.39, 2.46], [0.81, 3.54, 3.01], [10.25, 3.54, 3.03], [3.98, 3.55, 3.05], [7.1, 3.54, 3.06], [11.84, 5.68, 3.64], [2.38, 5.68, 3.68], [8.69, 5.67, 3.69], [5.53, 5.67, 3.7], [0.81, 0.72, 4.39], [10.28, 0.71, 4.39], [3.95, 0.71, 4.41], [7.11, 0.72, 4.43], [11.84, 2.86, 5.09], [2.38, 2.85, 5.1], [8.7, 2.86, 5.13], [5.52, 2.86, 5.14], [0.81, 4.96, 5.78], [10.27, 4.96, 5.79], [3.95, 4.97, 5.8], [7.12, 4.97, 5.79], [11.84, 7.07, 6.48], [2.38, 0.03, 6.5], [8.7, 7.06, 6.49], [5.53, 0.02, 6.5], [0.8, 2.14, 7.21], [10.29, 2.15, 7.19], [3.94, 2.15, 7.2], [7.12, 2.16, 7.19], [11.84, 4.25, 7.88], [2.38, 4.25, 7.88], [8.7, 4.27, 7.91], [5.53, 4.27, 7.92], [0.82, 6.38, 8.59], [10.27, 6.37, 8.62], [3.97, 6.38, 8.62], [7.11, 6.36, 8.52], [11.86, 1.42, 9.32], [2.39, 1.43, 9.33], [8.79, 1.48, 9.2], [5.46, 1.45, 9.22], [0.81, 3.58, 9.99], [10.28, 3.56, 10.02], [3.94, 3.56, 10.01], [7.11, 3.66, 9.98], [11.87, 5.67, 10.59], [2.4, 5.69, 10.6], [8.64, 5.59, 10.78], [5.49, 5.65, 10.79], [0.83, 0.74, 11.5], [4.0, 0.68, 11.56], [7.18, 0.87, 10.92], [11.88, 2.85, 12.03], [2.37, 2.88, 12.04], [8.64, 2.9, 12.03], [5.48, 2.79, 12.02], [0.82, 5.33, 12.76], [11.0, 5.04, 13.09], [3.27, 5.36, 13.06], [8.54, 5.0, 13.51], [5.69, 4.89, 13.56], [0.78, 2.9, 14.11], [10.2, 2.76, 14.22], [3.93, 2.81, 14.17], [7.09, 2.75, 14.22], [11.87, 0.63, 14.66], [2.34, 0.6, 14.52], [8.66, 0.69, 14.87], [5.36, 0.69, 14.84], [0.78, 5.6, 15.37], [10.21, 5.66, 15.56], [3.93, 5.6, 15.58], [7.06, 5.63, 15.67], [11.79, 3.51, 16.17], [2.34, 3.48, 16.17], [8.64, 3.51, 16.26], [5.51, 3.48, 16.27], [0.76, 1.36, 16.78], [10.23, 1.38, 16.91], [3.89, 1.36, 16.9], [7.06, 1.38, 16.96], [11.8, 6.33, 17.57], [2.33, 6.32, 17.56], [8.65, 6.32, 17.64], [5.48, 6.32, 17.64], [0.77, 4.2, 18.24], [10.23, 4.21, 18.3], [3.91, 4.2, 18.31], [7.06, 4.2, 18.37], [11.8, 2.1, 18.95], [2.34, 2.1, 18.96], [8.65, 2.09, 19.02], [5.48, 2.09, 19.03], [0.77, -0.01, 19.64], [10.22, 7.03, 19.69], [3.91, -0.02, 19.71], [7.06, 7.03, 19.74], [11.8, 4.92, 20.37], [2.34, 4.93, 20.38], [8.64, 4.92, 20.43], [5.49, 4.92, 20.43], [0.77, 2.82, 21.03], [10.22, 2.82, 21.06], [3.91, 2.82, 21.08], [7.06, 2.82, 21.13], [11.8, 0.68, 21.75], [2.35, 0.68, 21.77], [8.63, 0.68, 21.81], [5.49, 0.68, 21.83], [0.77, 5.64, 22.46], [10.22, 5.65, 22.5], [3.91, 5.65, 22.52], [7.06, 5.66, 22.56], [11.81, 3.52, 23.12], [2.32, 3.52, 23.14], [8.66, 3.51, 23.18], [5.49, 3.51, 23.19], [0.77, 1.37, 23.73], [10.24, 1.39, 23.76], [3.87, 1.4, 23.83], [7.08, 1.41, 23.94], [6.92, -0.02, 12.99], [10.18, 0.54, 12.01]], "top_of_the_easiest_route_A": [[9.45, 1.68, 0.0], [4.4, 1.76, 0.13], [6.96, 1.77, 0.29], [11.81, 4.15, 1.01], [2.4, 4.18, 1.03], [8.64, 4.18, 1.04], [5.54, 4.22, 1.05], [0.78, 6.44, 1.41], [10.29, 6.4, 1.43], [3.93, 6.38, 1.48], [7.13, 6.35, 1.51], [11.78, 6.35, 24.68], [2.38, 6.38, 24.72], [8.61, 6.4, 24.76], [5.52, 6.44, 24.79], [0.76, 4.22, 25.15], [10.26, 4.18, 25.15], [3.9, 4.18, 25.16], [7.09, 4.15, 25.18], [11.94, 1.77, 25.9], [1.9, 1.76, 26.06], [11.82, 1.41, 2.27], [2.43, 1.4, 2.35], [8.66, 1.39, 2.45], [5.53, 1.38, 2.46], [0.81, 3.52, 3.0], [10.24, 3.52, 3.03], [3.98, 3.52, 3.04], [7.1, 3.52, 3.07], [11.83, 5.66, 3.65], [2.37, 5.66, 3.67], [8.68, 5.65, 3.72], [5.53, 5.65, 3.72], [0.79, 0.69, 4.38], [10.26, 0.68, 4.41], [3.94, 0.69, 4.41], [7.11, 0.69, 4.44], [11.82, 2.82, 5.09], [2.37, 2.82, 5.09], [8.68, 2.82, 5.16], [5.53, 2.83, 5.15], [0.79, 4.92, 5.77], [10.25, 4.93, 5.8], [3.95, 4.93, 5.79], [7.11, 4.94, 5.83], [11.82, 7.04, 6.48], [2.37, -0.01, 6.48], [8.68, 7.04, 6.55], [5.53, -0.01, 6.53], [0.79, 2.1, 7.19], [10.24, 2.11, 7.22], [3.94, 2.1, 7.2], [7.12, 2.11, 7.23], [11.81, 4.2, 7.87], [2.37, 4.2, 7.86], [8.68, 4.21, 7.94], [5.53, 4.2, 7.91], [0.79, 6.33, 8.56], [10.23, 6.34, 8.63], [3.95, 6.32, 8.57], [7.11, 6.34, 8.65], [11.81, 1.38, 9.32], [2.37, 1.37, 9.27], [8.67, 1.38, 9.4], [5.55, 1.39, 9.32], [0.79, 3.52, 9.95], [10.25, 3.51, 10.02], [3.92, 3.51, 9.96], [7.1, 3.51, 10.03], [11.81, 5.63, 10.6], [2.34, 5.63, 10.57], [8.69, 5.61, 10.79], [5.52, 5.6, 10.66], [0.62, 0.68, 11.36], [10.17, 0.64, 11.67], [4.18, 0.72, 11.27], [7.14, 0.6, 11.7], [11.83, 2.85, 12.03], [2.33, 2.74, 11.98], [8.68, 2.92, 12.08], [5.52, 2.85, 12.05], [0.84, 5.1, 12.78], [11.01, 5.4, 13.07], [8.52, 5.3, 13.38], [5.98, 5.39, 13.21], [0.8, 2.85, 14.14], [10.22, 2.89, 14.13], [4.0, 2.76, 14.19], [7.1, 2.87, 14.14], [11.88, 0.66, 14.54], [2.32, 0.8, 15.2], [8.7, 0.72, 14.59], [5.5, 0.68, 14.66], [0.73, 5.64, 15.41], [10.21, 5.68, 15.55], [3.98, 5.65, 15.47], [7.09, 5.68, 15.6], [11.8, 3.55, 16.15], [2.37, 3.62, 16.2], [8.65, 3.55, 16.19], [5.52, 3.55, 16.19], [0.74, 1.44, 16.93], [10.23, 1.42, 16.82], [3.96, 1.43, 16.96], [7.08, 1.42, 16.86], [11.81, 6.37, 17.54], [2.36, 6.34, 17.66], [8.66, 6.38, 17.57], [5.5, 6.36, 17.58], [0.78, 4.25, 18.26], [10.22, 4.24, 18.27], [3.94, 4.25, 18.3], [7.09, 4.24, 18.31], [11.78, 2.14, 18.97], [2.36, 2.15, 19.01], [8.65, 2.13, 18.97], [5.52, 2.13, 19.0], [0.77, 0.02, 19.67], [10.22, 7.06, 19.66], [3.94, 0.01, 19.71], [7.08, 7.07, 19.7], [11.8, 4.96, 20.37], [2.36, 4.96, 20.41], [8.65, 4.95, 20.39], [5.51, 4.96, 20.41], [0.77, 2.86, 21.04], [10.22, 2.85, 21.04], [3.94, 2.85, 21.09], [7.08, 2.85, 21.1], [11.79, 0.71, 21.76], [2.36, 0.71, 21.78], [8.64, 0.7, 21.78], [5.51, 0.71, 21.82], [0.77, 5.67, 22.48], [10.22, 5.66, 22.49], [3.93, 5.68, 22.52], [7.08, 5.68, 22.54], [11.81, 3.54, 23.12], [2.33, 3.54, 23.14], [8.66, 3.53, 23.16], [5.49, 3.53, 23.18], [0.77, 1.39, 23.73], [10.24, 1.4, 23.75], [3.87, 1.41, 23.84], [7.08, 1.42, 23.92], [3.57, 4.8, 12.75], [2.59, 7.17, 13.06]]}, "notes_on_the_results": {"doubts": ["For Na in place of Mo, with one Mo vacancy, at the boundary: its highest hop along [001] moves 5 atoms at once, by 11.1 Å in all, in a cell only 7.0 Å wide, so its barrier may depend on that width.", "For Na in place of Mo, with one Mo vacancy, at the boundary: its highest hop along [1-20] moves 3 atoms at once, by 5.5 Å in all, in a cell only 7.0 Å wide, so its barrier may depend on that width.", "For Na as an interstitial, or on a site beside an interstitial Mo atom, at the boundary: its highest hop along [1-20] moves 4 atoms at once, by 5.8 Å in all, in a cell only 7.0 Å wide, so its barrier may depend on that width."]}, "run_times": ["search for forms and paths on the learned potential PET-MAD, 29 runs (127 to 147 atoms): 1 to 4,152 s each on 8 vCPUs (AMD EPYC 9755).", "search for forms and paths on the learned potential PET-MAD, 2 runs (145 to 147 atoms): 9,309 to 10,107 s each on 16 vCPUs (AMD EPYC 9755).", "force constants on the learned potential PET-MAD, from which DFT's optimiser starts, 28 runs (145 to 147 atoms): 48 to 445 s each on 8 vCPUs (AMD EPYC 9755).", "r²SCAN relaxations of forms, paths and saddles in the DFT code, 34 runs (145 to 147 atoms): 16 to 343 s each on one H100.", "r²SCAN single point, with a search for lower electronic states, in the DFT code, 28 runs (127 to 147 atoms): 36 to 54 s each on one H100.", "PBEsol stresses of the perfect crystal, for its lattice, in the DFT code (1 atoms): 5 s on 16 vCPUs (AMD EPYC).", "PBEsol single point, with a search for lower electronic states, in the DFT code, 14 runs (127 to 147 atoms): 23 to 29 s each on one H100.", "RPBE stresses of the perfect crystal, for its lattice, in the DFT code (1 atoms): 4 s on 16 vCPUs (AMD EPYC).", "RPBE single point, with a search for lower electronic states, in the DFT code, 14 runs (127 to 147 atoms): 17 to 24 s each on one H100.", "r²SCAN single point, with a search for lower electronic states, in the DFT code (146 atoms): 46 s on one H200.", "PBEsol single point, with a search for lower electronic states, in the DFT code (146 atoms): 21 s on one H200.", "RPBE single point, with a search for lower electronic states, in the DFT code (146 atoms): 22 s on one H200.", "r²SCAN relaxations of forms, paths and saddles in the DFT code, 6 runs (127 to 128 atoms): 508 to 1,719 s each on 8 vCPUs (AMD EPYC 9755).", "r²SCAN single point, with a search for lower electronic states, in the DFT code (128 atoms): 265 s on 16 vCPUs (AMD EPYC).", "PBEsol single point, with a search for lower electronic states, in the DFT code (128 atoms): 143 s on 16 vCPUs (AMD EPYC).", "RPBE single point, with a search for lower electronic states, in the DFT code (128 atoms): 108 s on 16 vCPUs (AMD EPYC)."]}